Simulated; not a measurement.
{"formula": "Mg5Pt6Au", "space_group": "Immm", "property": "electric field gradients and quadrupole couplings", "method": {"name": "r²SCAN", "program": "dft", "known_error": "These runs use's own PAW data, which differ from the ground state's."}, "notes": ["The gradients are for atoms at rest. Vzz is the tensor's principal value of largest size. A coupling is the size of eQVzz/h, for the isotope's tabulated quadrupole moment Q (Stone, IAEA, INDC(NDS)-0833, 2021). A site's number counts its element's sites in the structure's order.", "Spin–orbit coupling is left out, which can move the gradients at and beside Pt and Au. In our tests it moved some heavy elements' by next to nothing, and Bi's in Bi₂Se₃ by over half."], "caution": "Some of these results are doubtful; see the notes after them.", "structure": {"cell": {"a": 4.116, "b": 7.365, "c": 12.345}, "sites": [["Mg", "2a", 0, 0, 0], ["Mg", "4i", 0, 0, 0.3432], ["Mg", "4j", 0.5, 0, 0.1709], ["Pt", "4h", 0, 0.2664, 0.5], ["Pt", "8l", 0, 0.2418, 0.1686], ["Au", "2d", 0.5, 0, 0.5]], "relaxed_in": "r²SCAN", "starting_structure": "a guess, made by putting other elements into another crystal's structure, and relaxing or resizing it with learned potentials"}, "values": {"sites": {"Mg1": {"Vzz_1e21_V_per_m2": 1.04, "asymmetry": 0.12, "isotope": "25Mg", "quadrupole_coupling_size_MHz": 5.02, "highest_NQR_line_MHz": 1.5}, "Mg2": {"Vzz_1e21_V_per_m2": -0.69, "asymmetry": 0.97, "isotope": "25Mg", "quadrupole_coupling_size_MHz": 3.32, "highest_NQR_line_MHz": 0.882}, "Mg3": {"Vzz_1e21_V_per_m2": -0.88, "asymmetry": 0.19, "isotope": "25Mg", "quadrupole_coupling_size_MHz": 4.21, "highest_NQR_line_MHz": 1.26}, "Pt1": {"Vzz_1e21_V_per_m2": 14.1, "asymmetry": 0.68}, "Pt2": {"Vzz_1e21_V_per_m2": 22.5, "asymmetry": 0.23}, "Au": {"Vzz_1e21_V_per_m2": -10.7, "asymmetry": 0.18, "Vzz_axis": "along b", "isotope": "197Au", "quadrupole_coupling_size_MHz": 142, "highest_NQR_line_MHz": 71.3}}}, "ground_state": {"method": "r²SCAN", "program": "dft", "energy_above_hull_meV_per_atom": 10, "magnetic_order": "none"}, "notes_on_the_results": {"notes": ["By Löwdin's projections in the DFT code, Au's d orbitals hold 9.75 electrons, and dxy + dx²−y² − (dxz + dyz)/2 − dz² is +0.03, with z along the axis of Vzz. These counts move charge from anions to cations, so they compare only between sites with like neighbours, and to about 0.03 electron. A positive imbalance makes Vzz more positive, but uneven p orbitals, which aren't counted, often outweigh it.", "The gradient at Pt1 and Pt2 is what is left of large parts that cancel.", "The gradient at Au is less sure than the known error says. Those of linear gold(I) were 11 to 38% too small, and those of square-planar gold(III) up to 1.9 mm/s off, most of all where the measured one is near zero.", "At Mg1, Mg2, Mg3, Pt1 and Pt2, a coarser mesh of k-points may change the gradient by up to a quarter, or by 0.04 × 10²¹ V/m² where it is small.", "We haven't compared a gradient at Pt1 and Pt2 with measurement, so the known error doesn't cover it.", "Where the asymmetry is near 1, Vzz's sign and axis say little."]}, "run_times": {"this_property": ["r²SCAN single point with electric field gradients (12 atoms, 1,080 k-points): 2.0 min on 4 vCPUs (Intel Xeon).", "r²SCAN single point with electric field gradients on a coarser k-mesh as a check (12 atoms, 480 k-points): 24 s on 4 vCPUs (Intel Xeon).", "r²SCAN single point (12 atoms, 480 k-points): 46 s on 4 vCPUs (AMD EPYC).", "Together these used 13 vCPU-minutes."]}}